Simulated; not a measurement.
{"formula": "CsCrUO6", "space_group": "P2_1/c", "property": "orbital make-up of the electronic states", "method": {"name": "r²SCAN+U (U = 1 eV on Cr and 1 eV on uranium), with Löwdin's projections of the states", "program": "dft", "known_error": "We haven't tested it with a U on an f shell, and without a U another choice of orbitals often changes a share by 10 to 60% of itself, and typically moves a centre by 0.1 eV, or by 0.3 for an early metal's d and 0.7 for a metal's p."}, "notes": ["The DFT code projects the states on free atoms' orbitals, made orthogonal by Löwdin's method, and our own script averages over energy, so counts and shares are approximate.", "A shell's centre is the mean energy of the middle 80% of its filled states, over all its element's atoms, and its marks are the means around their 10% and 90% points. Its count includes its share of the bonds, so a formally empty shell has one too.", "What a shell has below the lowest energy that is counted, as in the 2s bands of N, O and F, is left out, so its count can be short.", "Energies are from the valence-band top, and states are counted down to −12 eV, or −17 for Cs 5p. A shell may have gaps between its marks, so its centre is a mean and needn't be a level. Weight in a distant band can pull a mark far out, and the centre too.", "The U lowers the filled states of the shell that it acts on and raises the empty ones, so these figures depend on its size.", "In reality the 5f states of U are much changed by spin–orbit coupling and by correlation, which are left out, so their figures are only a rough guide.", "The shares of the highest filled and the lowest empty state are means over any states that are degenerate with them. Those within 0.3 eV can differ, since a flatter band nearby can outweigh that state.", "The rest of the states lies in shells that aren't named, such as most elements' outer s, or in no orbital, as between the atoms. Most metals' empty p shells aren't projected on, so their neighbours' counts and shares take in part of that weight.", "The empty d shell of Cs isn't projected on, so the other atoms' shares take in part of that weight.", "The d shell of U is wide enough to take in part of the neighbours' states, so its weight in the filled states can be too high.", "These states are calculated without spin–orbit coupling, which would split Cs 5p.", "The remaining notes are on the crystal's structure and ground state.", "In our tests on oxides, the gap in r²SCAN with a U missed measured ones by 0.5 eV on average, and was about as often too wide as too narrow.", "With spin–orbit coupling a gap in r²SCAN+U is usually too narrow, so it needn't be nearer the real one than the gap without.", "r²SCAN+U can choose the wrong magnetic order, or give one to a crystal that really has none."], "caution": "The crystal's structure or ground state is in some doubt; see the notes after the results.", "structure": {"cell": {"a": 7.405, "b": 8.36, "c": 10.562, "beta": 106.36}, "sites": [["Cs", "4e", 0.0398, 0.2357, 0.3672], ["Cr", "4e", 0.3941, 0.6431, 0.9431], ["U", "4e", 0.4883, 0.0177, 0.1777], ["O", "4e", 0.1758, 0.6329, 0.9277], ["O", "4e", 0.2376, 0.0555, 0.1206], ["O", "4e", 0.2623, 0.0213, 0.7602], ["O", "4e", 0.4293, 0.7105, 0.7878], ["O", "4e", 0.4651, 0.0594, 0.3956], ["O", "4e", 0.4749, 0.6592, 0.5068]], "relaxed_in": "r²SCAN+U (U = 1 eV on Cr and 1 eV on uranium)", "starting_structure": "a measured one from the Crystallography Open Database"}, "values": {"filled_shells": {"Cs 5p": {"electrons_per_atom": 6.0, "centre_eV": -6.65, "lower_mark_eV": -6.8, "upper_mark_eV": -5.6}, "Cr 3d": {"electrons_per_atom": 3.9, "centre_eV": -3.97, "lower_mark_eV": -5.3, "upper_mark_eV": -0.7}, "U 6d": {"electrons_per_atom": 1.7, "centre_eV": -3.83, "lower_mark_eV": -5.3, "upper_mark_eV": -2.7}, "U 5f": {"electrons_per_atom": 2.5, "centre_eV": -2.29, "lower_mark_eV": -3.6, "upper_mark_eV": -1.0}, "O 2p": {"electrons_per_atom": 4.6, "centre_eV": -2.98, "lower_mark_eV": -4.8, "upper_mark_eV": -1.2}}, "shares_within_0.3_eV_of_the_valence_band_top_percent": {"O 2p": 46, "Cr 3d": 45, "U 5f": 2, "U 6d": 1, "the rest": 5}, "shares_within_0.3_eV_of_the_conduction_band_bottom_percent": {"Cr 3d": 36, "U 5f": 35, "O 2p": 23, "U 6d": 1, "the rest": 4}, "shares_of_the_highest_filled_state_percent": {"O 2p": 48, "Cr 3d": 43, "U 5f": 2, "U 6d": 1, "the rest": 5}, "shares_of_the_lowest_empty_state_percent": {"Cr 3d": 43, "O 2p": 27, "U 5f": 24, "U 6d": 2, "the rest": 4}}, "ground_state": {"method": "r²SCAN+U", "program": "dft", "energy_above_hull_meV_per_atom": 0, "magnetic_order": "antiferromagnetic"}, "notes_on_the_results": {"notes": ["The highest energy at which Cs 5p holds most of the states is −6.52 eV, and the next band begins 0.70 eV above that.", "The remaining notes are on the crystal's structure and ground state.", "The electrons with a U may settle in several states, and this is the lowest that a search found in this cell.", "The ground state's band edges weren't searched for again with spin–orbit coupling, so its gap with that may be too wide."]}, "run_times": {"this_property": ["r²SCAN+U single point with density of states (36 atoms, 36 k-points, 336-point k-mesh for the density of states, spin-polarised): 8.4 min on 16 vCPUs (AMD EPYC)."]}}